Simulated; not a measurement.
{"formula": "La3UO6Cl3", "space_group": "P6_3/m", "property": "orbital make-up of the electronic states", "method": {"name": "r²SCAN, with Löwdin's projections of the states", "program": "our DFT code", "known_error": "In our tests on 61 crystals, our DFT code and VASP agreed within 0.05 eV on a centre and 1 point on a share nine times in ten, but another choice of orbitals often changes a share by 10 to 60% of itself, and typically moves a centre by 0.1 eV, or by 0.3 for an early metal's d and 0.7 for a metal's p."}, "notes": ["Our DFT code projects the states on free atoms' orbitals, made orthogonal by Löwdin's method, and our own script averages over energy, so counts and shares are approximate.", "A shell's centre is the mean energy of the middle 80% of its filled states, over all its element's atoms, and its marks are the means around their 10% and 90% points. Its count includes its share of the bonds, so a formally empty shell has one too.", "What a shell has below the lowest energy that is counted, as in the 2s bands of N, O and F, is left out, so its count can be short.", "Energies are from the valence-band top, and states are counted down to −12 eV. A shell may have gaps between its marks, so its centre is a mean and needn't be a level. Weight in a distant band can pull a mark far out, and the centre too.", "In reality the 5f states of U are much changed by spin–orbit coupling and by correlation, which are left out, so their figures are only a rough guide.", "The shares of the highest filled and the lowest empty state are means over any states that are degenerate with them. Those within 0.3 eV can differ, since a flatter band nearby can outweigh that state.", "The rest of the states lies in shells that aren't named, such as most elements' outer s, or in no orbital, as between the atoms. Most metals' empty p shells aren't projected on, so their neighbours' counts and shares take in part of that weight.", "The d shells of La and U are wide enough to take in part of the neighbours' states, so their weight in the filled states can be too high.", "The f shell of La is empty in the free atom, so its count is mixed in from other states, and its weight in the filled states depends much on the projection.", "The remaining notes are on the crystal's structure and ground state.", "Where empty 5f levels set the gap, that in r²SCAN can be far narrower than a hybrid functional's, and we haven't tested it against measurement.", "With spin–orbit coupling a gap in r²SCAN is usually too narrow, so it needn't be nearer the real one than the gap without."], "structure": {"cell": {"a": 9.564, "c": 5.632}, "sites": [["La", "6h", 0.405, 0.0898, 0.25], ["U", "2c", "1/3", "2/3", 0.25], ["O", "12i", 0.1531, 0.5193, 0.0095], ["Cl", "6h", 0.0578, 0.8075, 0.25]], "relaxed_in": "r²SCAN", "starting_structure": "a calculated one from the Materials Project"}, "values": {"filled_shells": {"La 5d": {"electrons_per_atom": 1.1, "centre_eV": -2.97, "lower_mark_eV": -4.1, "upper_mark_eV": -1.5}, "La 4f": {"electrons_per_atom": 0.2, "centre_eV": -2.0, "lower_mark_eV": -3.5, "upper_mark_eV": -1.0}, "U 6d": {"electrons_per_atom": 1.6, "centre_eV": -3.66, "lower_mark_eV": -4.3, "upper_mark_eV": -2.1}, "U 5f": {"electrons_per_atom": 2.4, "centre_eV": -2.22, "lower_mark_eV": -3.4, "upper_mark_eV": -0.8}, "O 2p": {"electrons_per_atom": 4.6, "centre_eV": -2.45, "lower_mark_eV": -4.0, "upper_mark_eV": -1.0}, "Cl 3p": {"electrons_per_atom": 5.4, "centre_eV": -2.24, "lower_mark_eV": -3.6, "upper_mark_eV": -1.2}}, "shares_within_0.3_eV_of_the_valence_band_top_percent": {"O 2p": 71, "U 5f": 10, "Cl 3p": 4, "La 5d": 3, "La 4f": 2, "the rest": 9}, "shares_within_0.3_eV_of_the_conduction_band_bottom_percent": {"U 5f": 85, "O 2p": 5, "Cl 3p": 3, "La 5d": 2, "La 4f": 1, "U 6d": 1, "the rest": 3}, "shares_of_the_highest_filled_state_percent": {"O 2p": 74, "U 5f": 10, "Cl 3p": 3, "La 4f": 3, "La 5d": 1, "the rest": 9}, "shares_of_the_lowest_empty_state_percent": {"U 5f": 84, "La 5d": 4, "Cl 3p": 4, "O 2p": 2, "U 6d": 1, "La 4f": 1, "the rest": 4}}, "ground_state": {"method": "r²SCAN", "program": "our DFT code", "energy_above_hull_meV_per_atom": 0, "magnetic_order": "none"}, "run_times": {"this_property": ["Our DFT code, r²SCAN single point with density of states (26 atoms, 45 k-points, 490-point k-mesh for the density of states): 29 s on 16 vCPUs (AMD EPYC)."]}}